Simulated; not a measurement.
{"series": "Atoms on a site of Hf, in monolayer HfSe₂", "what_changes": "what is put in", "about": "These values are gathered from the members' own records, and the series may have further members that aren't given here. A pair of members is compared in the methods that have both. The methods disagree on it if two put it in opposite orders, each by more than any stated margin, and it's otherwise too close to tell if one is within that margin. Signs are counted likewise. A percentage is null where the mean size is within the margin. Agreement between methods doesn't show that they're right.", "quantities": [{"quantity": "the neutral defect's formation energy, with every element from its own phase, in eV", "methods_and_checks": ["Plane-wave DFT, of single defects or pairs in free-standing monolayers, in cells of 72 to 252 sites at Γ, with no spin–orbit coupling. Each charge's lowest shape and spin was searched for, and charged cells are corrected to a lone defect. HSE06, r²SCAN+rVV10 and rev-vdW-DF2 are relaxed on their own lattices. The screened hybrid, whose exact exchange follows the sheet's screening, is a single point on HSE06's structure. X_Y is X on a site of Y, v a vacancy, ad an adatom and i an interstitial. The levels missed their lab check, by about 15% of the gap against 12 that were measured on substrates, and ordered those no better than chance. HSE06's type of doping was right in 24 of 26 cases. No formation energy was checked against a measurement."], "members": [{"member": "v_Hf", "note": "The defect overlaps its images, so this value depends on the cell's size. In r²SCAN+rVV10 it moves by +0.15 eV from Γ to the zone's boundary. The defect bends or strains the whole cell, so its energies depend on the cell's size, and a substrate would change them.", "HSE06": 6.58, "r²SCAN+rVV10": 6.68, "rev-vdW-DF2": 5.88}, {"member": "Al_Hf", "note": "A carrier spreads over the cell, so this value depends on the cell's size. In r²SCAN+rVV10 it moves by +0.27 eV from Γ to the zone's boundary.", "HSE06": 3.12, "r²SCAN+rVV10": 2.86, "rev-vdW-DF2": 2.35}, {"member": "Si_Hf", "note": "At the charge 0, r²SCAN+rVV10 has another shape or spin than HSE06, and rev-vdW-DF2 starts from that.", "HSE06": 4.16, "r²SCAN+rVV10": 4.15, "rev-vdW-DF2": 3.73}, {"member": "Sc_Hf", "note": "A carrier spreads over the cell, so this value depends on the cell's size. In r²SCAN+rVV10 it moves by +0.26 eV from Γ to the zone's boundary.", "HSE06": 0.21, "r²SCAN+rVV10": -0.06, "rev-vdW-DF2": -0.28}, {"member": "Ti_Hf", "HSE06": 0.9, "r²SCAN+rVV10": 0.86, "rev-vdW-DF2": 0.75}, {"member": "V_Hf", "note": "Its reservoir is a metal that HSE06 suits poorly. A carrier spreads over the cell, so this value depends on the cell's size. In r²SCAN+rVV10 it moves by +0.28 eV from Γ to the zone's boundary.", "HSE06": 2.18, "r²SCAN+rVV10": 2.59, "rev-vdW-DF2": 2.6}, {"member": "Cr_Hf", "note": "Its reservoir is a metal that HSE06 suits poorly. A carrier spreads over the cell, so this value depends on the cell's size. In r²SCAN+rVV10 it moves by +0.25 eV from Γ to the zone's boundary.", "HSE06": 3.0, "r²SCAN+rVV10": 2.85, "rev-vdW-DF2": 2.87}, {"member": "Mn_Hf", "note": "Its reservoir is a metal that HSE06 suits poorly.", "HSE06": 3.18, "r²SCAN+rVV10": 2.92, "rev-vdW-DF2": 3.13}, {"member": "Fe_Hf", "note": "Its reservoir is a metal that HSE06 suits poorly. A carrier spreads over the cell, so this value depends on the cell's size. In r²SCAN+rVV10 it moves by +0.27 eV from Γ to the zone's boundary.", "HSE06": 4.29, "r²SCAN+rVV10": 4.57, "rev-vdW-DF2": 4.49}, {"member": "Co_Hf", "note": "Its reservoir is a metal that HSE06 suits poorly. The defect overlaps its images, so this value depends on the cell's size. In r²SCAN+rVV10 it moves by +0.23 eV from Γ to the zone's boundary. In r²SCAN+rVV10 and rev-vdW-DF2 a carrier spreads over the cell, unlike in HSE06. At the charge 0, r²SCAN+rVV10 has another shape or spin than HSE06, and rev-vdW-DF2 starts from that.", "HSE06": 4.8, "r²SCAN+rVV10": 4.83, "rev-vdW-DF2": 4.1}, {"member": "Ni_Hf", "note": "Its reservoir is a metal that HSE06 suits poorly.", "HSE06": 4.88, "r²SCAN+rVV10": 4.8, "rev-vdW-DF2": 4.29}, {"member": "Cu_Hf", "note": "The defect overlaps its images, so this value depends on the cell's size. In r²SCAN+rVV10 it moves by +0.25 eV from Γ to the zone's boundary. In r²SCAN+rVV10, rev-vdW-DF2 and r²SCAN+rVV10 in the large cell a carrier spreads over the cell, unlike in HSE06. At the charge 0, r²SCAN+rVV10 has another shape or spin than HSE06, and rev-vdW-DF2 starts from that.", "HSE06": 5.94, "r²SCAN+rVV10": 5.77, "rev-vdW-DF2": 5.01}, {"member": "Ge_Hf", "HSE06": 4.65, "r²SCAN+rVV10": 4.67, "rev-vdW-DF2": 4.08}, {"member": "Se_Hf", "note": "The defect overlaps its images, so this value depends on the cell's size. In r²SCAN+rVV10 it moves by +0.17 eV from Γ to the zone's boundary.", "HSE06": 5.59, "r²SCAN+rVV10": 5.4, "rev-vdW-DF2": 4.64}, {"member": "Y_Hf", "note": "A carrier spreads over the cell, so this value depends on the cell's size. In r²SCAN+rVV10 it moves by +0.26 eV from Γ to the zone's boundary.", "HSE06": 0.0, "r²SCAN+rVV10": -0.28, "rev-vdW-DF2": -0.47}, {"member": "Zr_Hf", "HSE06": -0.05, "r²SCAN+rVV10": -0.08, "rev-vdW-DF2": -0.07}, {"member": "Nb_Hf", "HSE06": 2.22, "r²SCAN+rVV10": 2.26, "rev-vdW-DF2": 2.11}, {"member": "Mo_Hf", "note": "A carrier spreads over the cell, so this value depends on the cell's size. In r²SCAN+rVV10 it moves by +0.10 eV from Γ to the zone's boundary. At the charge 0, r²SCAN+rVV10 has another shape or spin than HSE06, and rev-vdW-DF2 starts from that.", "HSE06": 3.78, "r²SCAN+rVV10": 3.71, "rev-vdW-DF2": 3.52}, {"member": "Ru_Hf", "note": "Its reservoir is a metal that HSE06 suits poorly. In rev-vdW-DF2 a carrier spreads over the cell, unlike in HSE06.", "HSE06": 4.36, "r²SCAN+rVV10": 4.63, "rev-vdW-DF2": 4.01}, {"member": "Pd_Hf", "note": "Its reservoir is a metal that HSE06 suits poorly.", "HSE06": 4.2, "r²SCAN+rVV10": 4.31, "rev-vdW-DF2": 3.78}, {"member": "Sn_Hf", "HSE06": 3.88, "r²SCAN+rVV10": 3.76, "rev-vdW-DF2": 3.49}, {"member": "Ta_Hf", "HSE06": 2.36, "r²SCAN+rVV10": 2.4, "rev-vdW-DF2": 2.11}, {"member": "W_Hf", "HSE06": 4.37, "r²SCAN+rVV10": 4.41, "rev-vdW-DF2": 4.06}, {"member": "Re_Hf", "note": "Its reservoir is a metal that HSE06 suits poorly.", "HSE06": 4.38, "r²SCAN+rVV10": 4.62, "rev-vdW-DF2": 4.49}, {"member": "Ir_Hf", "note": "Its reservoir is a metal that HSE06 suits poorly. A carrier spreads over the cell, so this value depends on the cell's size. In r²SCAN+rVV10 it moves by +0.21 eV from Γ to the zone's boundary.", "HSE06": 4.32, "r²SCAN+rVV10": 4.45, "rev-vdW-DF2": 3.74}, {"member": "Pt_Hf", "note": "Its reservoir is a metal that HSE06 suits poorly.", "HSE06": 3.77, "r²SCAN+rVV10": 4.03, "rev-vdW-DF2": 3.55}, {"member": "Au_Hf", "note": "In rev-vdW-DF2 a carrier spreads over the cell, unlike in HSE06.", "HSE06": 5.9, "r²SCAN+rVV10": 5.79, "rev-vdW-DF2": 4.95}], "agreement": {"margin": 0.1, "all methods": {"on_each_member's_sign": {"agree": 24, "disagree": 1, "too_close_to_tell": 2}, "on_each_pair's_order": {"agree": 311, "disagree": 11, "too_close_to_tell": 29}}, "r²SCAN+rVV10 against HSE06": {"on_each_member's_sign": {"agree": 24, "disagree": 0, "too_close_to_tell": 3}, "on_each_pair's_order": {"agree": 323, "disagree": 2, "too_close_to_tell": 26}, "mean_difference": -0.00259, "mean_absolute_difference_as_percent_of_the_mean_size": 4.1, "mean_absolute_difference_in_changes_between_members_as_percent_of_their_mean_size": 10.8}, "rev-vdW-DF2 against HSE06": {"on_each_member's_sign": {"agree": 24, "disagree": 1, "too_close_to_tell": 2}, "on_each_pair's_order": {"agree": 313, "disagree": 10, "too_close_to_tell": 28}, "mean_difference": -0.373, "mean_absolute_difference_as_percent_of_the_mean_size": 11.9, "mean_absolute_difference_in_changes_between_members_as_percent_of_their_mean_size": 20.2}}}, {"quantity": "the (+1/0) level, in eV above the middle of each method's own gap", "methods_and_checks": ["Plane-wave DFT, of single defects or pairs in free-standing monolayers, in cells of 72 to 252 sites at Γ, with no spin–orbit coupling. Each charge's lowest shape and spin was searched for, and charged cells are corrected to a lone defect. HSE06, r²SCAN+rVV10 and rev-vdW-DF2 are relaxed on their own lattices. The screened hybrid, whose exact exchange follows the sheet's screening, is a single point on HSE06's structure. X_Y is X on a site of Y, v a vacancy, ad an adatom and i an interstitial. The levels missed their lab check, by about 15% of the gap against 12 that were measured on substrates, and ordered those no better than chance. HSE06's type of doping was right in 24 of 26 cases. No formation energy was checked against a measurement."], "members": [{"member": "v_Hf", "note": "No such level was found in or near the gap, though a (+2/0) level was."}, {"member": "Al_Hf", "note": "HSE06's gap is 1.36 eV. A carrier spreads over the cell at one of the two charges, so this value depends on the cell's size. In r²SCAN+rVV10 it moves by +0.11 eV from Γ to the zone's boundary. At the charge +1 the carrier is lower when spread over the cell in HSE06 and r²SCAN+rVV10, where a higher state that holds it is counted.", "HSE06": -0.92, "screened hybrid": -1.09, "r²SCAN+rVV10": -1.32}, {"member": "Si_Hf", "note": "HSE06's gap is 1.36 eV. At the charge 0, r²SCAN+rVV10 has another shape or spin than HSE06, and rev-vdW-DF2 starts from that. At the charge +1 the carrier is lower when spread over the cell in HSE06, where a higher state that holds it is counted. In HSE06 the charge +1 is never the lowest (negative U).", "HSE06": -1.08, "screened hybrid": -1.11}, {"member": "Sc_Hf", "note": "No such level was found in or near the gap."}, {"member": "Ti_Hf", "note": "No such level was found in or near the gap."}, {"member": "V_Hf", "note": "No such level was found in or near the gap."}, {"member": "Cr_Hf", "note": "No such level was found in or near the gap."}, {"member": "Mn_Hf", "note": "No such level was found in or near the gap."}, {"member": "Fe_Hf", "note": "No such level was found in or near the gap."}, {"member": "Co_Hf", "note": "No such level was found in or near the gap."}, {"member": "Ni_Hf", "note": "No such level was found in or near the gap."}, {"member": "Cu_Hf", "note": "HSE06's gap is 1.36 eV. At the charge 0, r²SCAN+rVV10 has another shape or spin than HSE06, and rev-vdW-DF2 starts from that. At the charge +1 the carrier is lower when spread over the cell in HSE06, where a higher state that holds it is counted.", "HSE06": -0.94, "screened hybrid": -0.91}, {"member": "Ge_Hf", "note": "No such level was found in or near the gap."}, {"member": "Se_Hf", "note": "No such level was found in or near the gap."}, {"member": "Y_Hf", "note": "No such level was found in or near the gap."}, {"member": "Zr_Hf", "note": "No such level was found in or near the gap."}, {"member": "Nb_Hf", "note": "HSE06's gap is 1.36 eV.", "HSE06": -0.29, "screened hybrid": -0.29, "r²SCAN+rVV10": -0.22, "rev-vdW-DF2": -0.11}, {"member": "Mo_Hf", "note": "No such level was found in or near the gap."}, {"member": "Ru_Hf", "note": "No such level was found in or near the gap."}, {"member": "Pd_Hf", "note": "No such level was found in or near the gap."}, {"member": "Sn_Hf", "note": "No such level was found in or near the gap."}, {"member": "Ta_Hf", "note": "HSE06's gap is 1.36 eV.", "HSE06": 0.09, "screened hybrid": 0.07, "r²SCAN+rVV10": 0.06, "rev-vdW-DF2": -0.01}, {"member": "W_Hf", "note": "HSE06's gap is 1.36 eV.", "HSE06": -0.52, "screened hybrid": -0.53, "r²SCAN+rVV10": -0.46, "rev-vdW-DF2": -0.27}, {"member": "Re_Hf", "note": "No such level was found in or near the gap."}, {"member": "Ir_Hf", "note": "No such level was found in or near the gap."}, {"member": "Pt_Hf", "note": "No such level was found in or near the gap."}, {"member": "Au_Hf", "note": "HSE06's gap is 1.36 eV. In rev-vdW-DF2 a carrier spreads over the cell, unlike in HSE06.", "HSE06": -0.51, "screened hybrid": -0.54, "r²SCAN+rVV10": -0.5, "rev-vdW-DF2": -0.66}], "agreement": {"margin": 0.1, "all methods": {"on_each_member's_sign": {"agree": 6, "disagree": 0, "too_close_to_tell": 1}, "on_each_pair's_order": {"agree": 17, "disagree": 0, "too_close_to_tell": 4}}, "screened hybrid against HSE06": {"on_each_member's_sign": {"agree": 6, "disagree": 0, "too_close_to_tell": 1}, "on_each_pair's_order": {"agree": 18, "disagree": 0, "too_close_to_tell": 3}, "mean_difference": -0.0329, "mean_absolute_difference_as_percent_of_the_mean_size": 6.7, "mean_absolute_difference_in_changes_between_members_as_percent_of_their_mean_size": 13.0}, "r²SCAN+rVV10 against HSE06": {"on_each_member's_sign": {"agree": 4, "disagree": 0, "too_close_to_tell": 1}, "on_each_pair's_order": {"agree": 9, "disagree": 0, "too_close_to_tell": 1}, "mean_difference": -0.058, "mean_absolute_difference_as_percent_of_the_mean_size": 24.5, "mean_absolute_difference_in_changes_between_members_as_percent_of_their_mean_size": 45.8}, "rev-vdW-DF2 against HSE06": {"on_each_member's_sign": {"agree": 3, "disagree": 0, "too_close_to_tell": 1}, "on_each_pair's_order": {"agree": 4, "disagree": 0, "too_close_to_tell": 2}, "mean_difference": 0.045, "mean_absolute_difference_as_percent_of_the_mean_size": 48.2, "mean_absolute_difference_in_changes_between_members_as_percent_of_their_mean_size": 72.2}}}, {"quantity": "the (0/-1) level, in eV above the middle of each method's own gap", "methods_and_checks": ["Plane-wave DFT, of single defects or pairs in free-standing monolayers, in cells of 72 to 252 sites at Γ, with no spin–orbit coupling. Each charge's lowest shape and spin was searched for, and charged cells are corrected to a lone defect. HSE06, r²SCAN+rVV10 and rev-vdW-DF2 are relaxed on their own lattices. The screened hybrid, whose exact exchange follows the sheet's screening, is a single point on HSE06's structure. X_Y is X on a site of Y, v a vacancy, ad an adatom and i an interstitial. The levels missed their lab check, by about 15% of the gap against 12 that were measured on substrates, and ordered those no better than chance. HSE06's type of doping was right in 24 of 26 cases. No formation energy was checked against a measurement."], "members": [{"member": "v_Hf", "note": "HSE06's gap is 1.36 eV. In rev-vdW-DF2 a carrier spreads over the cell, unlike in HSE06. In HSE06 the charge -1 is never the lowest (negative U).", "HSE06": 0.48, "screened hybrid": 0.33, "r²SCAN+rVV10": 0.27, "rev-vdW-DF2": 0.2}, {"member": "Al_Hf", "note": "HSE06's gap is 1.36 eV. A carrier spreads over the cell, so this is a shallow, band-like level whose depth is mostly set by the cell's size, above all in the screened hybrid. In r²SCAN+rVV10 it moves by -0.22 eV from Γ to the zone's boundary.", "HSE06": -0.47, "screened hybrid": -0.49, "r²SCAN+rVV10": -0.29, "rev-vdW-DF2": -0.1}, {"member": "Si_Hf", "note": "HSE06's gap is 1.36 eV. At the charge 0, r²SCAN+rVV10 has another shape or spin than HSE06, and rev-vdW-DF2 starts from that.", "HSE06": 0.45, "screened hybrid": 0.42, "r²SCAN+rVV10": 0.31, "rev-vdW-DF2": 0.16}, {"member": "Sc_Hf", "note": "HSE06's gap is 1.36 eV. A carrier spreads over the cell, so this is a shallow, band-like level whose depth is mostly set by the cell's size, above all in the screened hybrid. In r²SCAN+rVV10 it moves by -0.23 eV from Γ to the zone's boundary.", "HSE06": -0.47, "screened hybrid": -0.48, "r²SCAN+rVV10": -0.29, "rev-vdW-DF2": -0.1}, {"member": "Ti_Hf", "note": "HSE06's gap is 1.36 eV.", "HSE06": 0.26, "screened hybrid": 0.32, "r²SCAN+rVV10": 0.4, "rev-vdW-DF2": 0.35}, {"member": "V_Hf", "note": "HSE06's gap is 1.36 eV. A carrier spreads over the cell, so this is a shallow, band-like level whose depth is mostly set by the cell's size, above all in the screened hybrid. In r²SCAN+rVV10 it moves by -0.23 eV from Γ to the zone's boundary.", "HSE06": -0.47, "screened hybrid": -0.49, "r²SCAN+rVV10": -0.3, "rev-vdW-DF2": -0.11}, {"member": "Cr_Hf", "note": "HSE06's gap is 1.36 eV. A carrier spreads over the cell, so this is a shallow, band-like level whose depth is mostly set by the cell's size, above all in the screened hybrid. In r²SCAN+rVV10 it moves by -0.21 eV from Γ to the zone's boundary.", "HSE06": -0.46, "screened hybrid": -0.48, "r²SCAN+rVV10": -0.29, "rev-vdW-DF2": -0.1}, {"member": "Mn_Hf", "note": "HSE06's gap is 1.36 eV.", "HSE06": -0.25, "screened hybrid": -0.15, "r²SCAN+rVV10": 0.03, "rev-vdW-DF2": 0.22}, {"member": "Fe_Hf", "note": "HSE06's gap is 1.36 eV. A carrier spreads over the cell, so this is a shallow, band-like level whose depth is mostly set by the cell's size, above all in the screened hybrid. In r²SCAN+rVV10 it moves by -0.23 eV from Γ to the zone's boundary.", "HSE06": -0.46, "screened hybrid": -0.47, "r²SCAN+rVV10": -0.29, "rev-vdW-DF2": -0.1}, {"member": "Co_Hf", "note": "HSE06's gap is 1.36 eV. The defect overlaps its images, so this value depends on the cell's size. In r²SCAN+rVV10 it moves by -0.19 eV from Γ to the zone's boundary. In r²SCAN+rVV10, rev-vdW-DF2 and r²SCAN+rVV10 with spin–orbit coupling a carrier spreads over the cell, unlike in HSE06. At the charge 0, r²SCAN+rVV10 has another shape or spin than HSE06, and rev-vdW-DF2 starts from that. At the charge -1, r²SCAN+rVV10 has another shape or spin than HSE06, and rev-vdW-DF2 starts from that.", "HSE06": -0.45, "screened hybrid": -0.66, "r²SCAN+rVV10": -0.29, "rev-vdW-DF2": -0.1}, {"member": "Ni_Hf", "note": "HSE06's gap is 1.36 eV.", "HSE06": -0.39, "screened hybrid": -0.28, "r²SCAN+rVV10": -0.11, "rev-vdW-DF2": 0.05}, {"member": "Cu_Hf", "note": "HSE06's gap is 1.36 eV. The defect overlaps its images, so this value depends on the cell's size. In r²SCAN+rVV10 it moves by -0.20 eV from Γ to the zone's boundary. In r²SCAN+rVV10, rev-vdW-DF2, r²SCAN+rVV10 with spin–orbit coupling and r²SCAN+rVV10 in the large cell a carrier spreads over the cell, unlike in HSE06. At the charge 0, r²SCAN+rVV10 has another shape or spin than HSE06, and rev-vdW-DF2 starts from that.", "HSE06": -0.33, "screened hybrid": -0.5, "r²SCAN+rVV10": -0.29, "rev-vdW-DF2": -0.1}, {"member": "Ge_Hf", "note": "HSE06's gap is 1.36 eV. In rev-vdW-DF2 a carrier spreads over the cell, unlike in HSE06.", "HSE06": 0.13, "screened hybrid": 0.07, "r²SCAN+rVV10": -0.01, "rev-vdW-DF2": -0.2}, {"member": "Se_Hf", "note": "HSE06's gap is 1.36 eV. At the charge -1 the carrier is lower when spread over the cell in r²SCAN+rVV10, where a higher state that holds it is counted. In HSE06 the charge -1 is never the lowest (negative U).", "HSE06": 0.82, "screened hybrid": 0.75, "r²SCAN+rVV10": 0.82}, {"member": "Y_Hf", "note": "HSE06's gap is 1.36 eV. A carrier spreads over the cell, so this is a shallow, band-like level whose depth is mostly set by the cell's size, above all in the screened hybrid. In r²SCAN+rVV10 it moves by -0.23 eV from Γ to the zone's boundary.", "HSE06": -0.47, "screened hybrid": -0.48, "r²SCAN+rVV10": -0.29, "rev-vdW-DF2": -0.1}, {"member": "Zr_Hf", "note": "No such level was found in or near the gap."}, {"member": "Nb_Hf", "note": "HSE06's gap is 1.36 eV.", "HSE06": 0.28, "screened hybrid": 0.25, "r²SCAN+rVV10": 0.25, "rev-vdW-DF2": 0.22}, {"member": "Mo_Hf", "note": "HSE06's gap is 1.36 eV. A carrier spreads over the cell, so this is a shallow, band-like level whose depth is mostly set by the cell's size, above all in the screened hybrid. In r²SCAN+rVV10 it moves by -0.03 eV from Γ to the zone's boundary. At the charge 0, r²SCAN+rVV10 has another shape or spin than HSE06, and rev-vdW-DF2 starts from that.", "HSE06": -0.48, "screened hybrid": -0.49, "r²SCAN+rVV10": -0.31, "rev-vdW-DF2": -0.12}, {"member": "Ru_Hf", "note": "HSE06's gap is 1.36 eV. In rev-vdW-DF2 and r²SCAN+rVV10 with spin–orbit coupling a carrier spreads over the cell, unlike in HSE06.", "HSE06": -0.34, "screened hybrid": -0.3, "r²SCAN+rVV10": -0.26, "rev-vdW-DF2": -0.1}, {"member": "Pd_Hf", "note": "HSE06's gap is 1.36 eV.", "HSE06": 0.24, "screened hybrid": 0.2, "r²SCAN+rVV10": 0.24, "rev-vdW-DF2": 0.25}, {"member": "Sn_Hf", "note": "HSE06's gap is 1.36 eV.", "HSE06": 0.34, "screened hybrid": 0.32, "r²SCAN+rVV10": 0.27, "rev-vdW-DF2": 0.09}, {"member": "Ta_Hf", "note": "HSE06's gap is 1.36 eV.", "HSE06": 0.56, "screened hybrid": 0.54, "r²SCAN+rVV10": 0.46, "rev-vdW-DF2": 0.33}, {"member": "W_Hf", "note": "HSE06's gap is 1.36 eV.", "HSE06": -0.02, "screened hybrid": -0.05, "r²SCAN+rVV10": -0.02, "rev-vdW-DF2": 0.0}, {"member": "Re_Hf", "note": "HSE06's gap is 1.36 eV.", "HSE06": 0.48, "screened hybrid": 0.47, "r²SCAN+rVV10": 0.39, "rev-vdW-DF2": 0.13}, {"member": "Ir_Hf", "note": "HSE06's gap is 1.36 eV. A carrier spreads over the cell, so this is a shallow, band-like level whose depth is mostly set by the cell's size, above all in the screened hybrid. In r²SCAN+rVV10 it moves by -0.14 eV from Γ to the zone's boundary.", "HSE06": -0.48, "screened hybrid": -0.5, "r²SCAN+rVV10": -0.31, "rev-vdW-DF2": -0.12}, {"member": "Pt_Hf", "note": "HSE06's gap is 1.36 eV.", "HSE06": 0.73, "screened hybrid": 0.67, "r²SCAN+rVV10": 0.66}, {"member": "Au_Hf", "note": "HSE06's gap is 1.36 eV. In rev-vdW-DF2 a carrier spreads over the cell, unlike in HSE06.", "HSE06": -0.38, "screened hybrid": -0.38, "r²SCAN+rVV10": -0.3, "rev-vdW-DF2": -0.11}], "agreement": {"margin": 0.1, "all methods": {"on_each_member's_sign": {"agree": 13, "disagree": 2, "too_close_to_tell": 11}, "on_each_pair's_order": {"agree": 185, "disagree": 10, "too_close_to_tell": 130}}, "screened hybrid against HSE06": {"on_each_member's_sign": {"agree": 24, "disagree": 0, "too_close_to_tell": 2}, "on_each_pair's_order": {"agree": 237, "disagree": 0, "too_close_to_tell": 88}, "mean_difference": -0.0273, "mean_absolute_difference_as_percent_of_the_mean_size": 12.4, "mean_absolute_difference_in_changes_between_members_as_percent_of_their_mean_size": 14.4}, "r²SCAN+rVV10 against HSE06": {"on_each_member's_sign": {"agree": 23, "disagree": 0, "too_close_to_tell": 3}, "on_each_pair's_order": {"agree": 218, "disagree": 1, "too_close_to_tell": 106}, "mean_difference": 0.0615, "mean_absolute_difference_as_percent_of_the_mean_size": 30.9, "mean_absolute_difference_in_changes_between_members_as_percent_of_their_mean_size": 31.5}, "rev-vdW-DF2 against HSE06": {"on_each_member's_sign": {"agree": 11, "disagree": 2, "too_close_to_tell": 11}, "on_each_pair's_order": {"agree": 138, "disagree": 9, "too_close_to_tell": 129}, "mean_difference": 0.135, "mean_absolute_difference_as_percent_of_the_mean_size": 74.6, "mean_absolute_difference_in_changes_between_members_as_percent_of_their_mean_size": 72.8}}}]}